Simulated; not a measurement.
{"formula": "Hg3PaSe2Br6", "space_group": "C2/m", "property": "effective masses", "method": {"name": "r²SCAN+rVV10 without spin–orbit coupling or phonons, as the bare bands' conductivity masses, averaged over each edge's carriers at 300 K", "program": "The DFT code and BoltzTraP2 26.3.1"}, "notes": ["The layers lie in the ab plane.", "A carrier's mass is the harmonic mean over directions.", "The distance to the next band is the least at one k-point, among the states within 0.1 eV of the edge.", "The moments are held in their order, which a real crystal may have lost at 300 K. Another order, even of nearly the same energy, can halve or double a heavy mass.", "Values are capped at 50 mₑ. A heavier mass is only rough, and the interpolation's noise can make it far too light.", "In reality an actinide's 5f bands are much changed by spin–orbit coupling and by correlation, which are left out, so the figures for any edge that is made of them are only a rough guide.", "The remaining notes are on the crystal's structure and ground state.", "Few compounds of Pa have been made, so a missing competing phase is likelier than usual.", "r²SCAN+rVV10 can choose the wrong magnetic order, or give one to a crystal that really has none."], "caution": "Some of these results are doubtful; see the notes after them.", "values": {"electron_mass_mₑ": 27, "electron_masses_by_direction_mₑ": {"at 7° from the normal to the bc plane": 11, "along b": "over 50", "at 7° from c": "over 50"}, "electron_mass_within_layers_mₑ": 25, "electron_density_of_states_mass_mₑ": 14, "effective_density_of_conduction_states_at_300_K_per_cm3": 1.3e+21, "distance_to_the_next_conduction_band_of_its_spin_eV": 0.0, "hole_mass_mₑ": 5.1, "hole_masses_by_direction_mₑ": {"at 11° from a": 3.6, "along b": 3.8, "at 11° from the normal to the ab plane": 20}, "hole_mass_within_layers_mₑ": 3.8, "hole_density_of_states_mass_mₑ": 6.7, "effective_density_of_valence_states_at_300_K_per_cm3": 4.3e+20, "distance_to_the_next_valence_band_of_its_spin_eV": 1.19}, "structure": {"cell": {"a": 17.03, "b": 7.53, "c": 6.859, "beta": 114.5}, "sites": [["Hg", "2a", 0, 0, 0], ["Hg", "4e", 0.25, 0.25, 0], ["Pa", "2d", 0, 0.5, 0.5], ["Se", "4i", 0.1828, 0, 0.1179], ["Br", "4i", 0.4124, 0, 0.0648], ["Br", "8j", 0.107, 0.2466, 0.4702]], "relaxed_in": "r²SCAN+rVV10", "starting_structure": "a calculated one from the Alexandria database"}, "ground_state": {"method": "r²SCAN+rVV10", "program": "dft", "energy_above_hull_meV_per_atom": 75, "magnetic_order": "antiferromagnetic", "kind_of_order_is_decided_in_this_method": false}, "notes_on_the_results": {"notes": ["Electrons: 10.8 mₑ at 7° from the normal to the bc plane, 97 along b and 99 at 7° from c, with a harmonic mean of 26.6. Within the layers the mass runs from 14.2 mₑ along a to 97 along b, with a harmonic mean of 24.8, or 22.1 with the heavier counted as 50. Their density-of-states mass, with all bands and valleys, is 14.2 mₑ. At the edge's own wavevector, the next band of its spin lies 0.06 eV higher. Among the states within 0.1 eV of the edge, that vertical distance falls to zero.", "The gap of these bands, 0.27 eV, is well under HSE06's, 0.69, so their edges may be other states than the real ones, or have other shapes.", "The magnetic cell is twice as large as the crystal's primitive cell. That folds the bands, so the next band can be the same one, brought from another wavevector.", "The remaining notes are on the crystal's structure and ground state.", "Started from a learned potential's guess instead, DFT relaxes the crystal into another form, with space group C2/m and 31.53 Å³ per atom, which is 17 meV per atom lower, and which the energy above the hull doesn't count.", "The ground state's band edges weren't searched for again with spin–orbit coupling, so its gap with that may be too wide.", "In r²SCAN+rVV10, a gap as narrow as this crystal's is often half the real one, or less."], "on_the_method": {"known_error": "We have no test on magnets or on bands as narrow as its electrons' and holes', whose masses depend strongly on the functional, and whose real carriers often hop as small polarons."}}, "run_times": {"this_property": ["r²SCAN+rVV10 single point with band energies, 5 runs (24 atoms, 120 k-points, spin-polarised): from 72 s (bands at 23 k-points) to 6.6 min (bands at 320 k-points) on 16 vCPUs (Intel Xeon), summing to 21 min.", "BoltzTraP2, band interpolation and Boltzmann transport (24 atoms, 20 bands, 380 irreducible k-points): 5 s on 4 vCPUs (AMD EPYC).", "Together these used 5.5 vCPU-hours."]}}